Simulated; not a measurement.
{"formula": "Sr2YbS3", "space_group": "P-3m1", "property": "orbital make-up of the electronic states", "method": {"name": "r²SCAN+rVV10, with Löwdin's projections of the states", "program": "our DFT code", "known_error": "In our tests on 61 crystals, our DFT code and VASP agreed within 0.05 eV on a centre and 1 point on a share nine times in ten, but another choice of orbitals often changes a share by 10 to 60% of itself, and typically moves a centre by 0.1 eV, or by 0.3 for an early metal's d and 0.7 for a metal's p."}, "notes": ["Our DFT code projects the states on free atoms' orbitals, made orthogonal by Löwdin's method, and our own script averages over energy, so counts and shares are approximate.", "A shell's centre is the mean energy of the middle 80% of its filled states, over all its element's atoms, and its marks are the means around their 10% and 90% points. Its count includes its share of the bonds, so a formally empty shell has one too.", "Energies are from the Fermi level, and states are counted down to −12 eV, or −17 for Yb 5d and S 3p. A shell may have gaps between its marks, so its centre is a mean and needn't be a level. Weight in a distant band can pull a mark far out, and the centre too.", "Densities of states are of both spins, and are converged to about 5%, except beside narrow peaks and in dips. Those at the Fermi level are averaged over about 0.1 eV, so beside a steep edge they take in its tail.", "Most metals' empty p shells aren't projected on, so their neighbours' counts and shares take in part of that weight.", "The empty d shell of Sr is projected on for the shares, and not for the counts.", "The d shells of Sr and Yb are wide enough to take in part of the neighbours' states, so their weight in the filled states and at the Fermi level can be too high.", "These states are calculated without spin–orbit coupling, which would split Yb 4f.", "The remaining notes are on the crystal's structure and ground state.", "r²SCAN binds trivalent Yb too weakly, by about 0.6 eV for each Yb atom beyond its usual error, and divalent YbCl₂ by 0.4, in our tests against measurement."], "caution": "The crystal's structure or ground state is in some doubt; see the notes after the results.", "structure": {"cell": {"a": 4.131, "c": 10.199}, "sites": [["Sr", "2d", "1/3", "2/3", 0.3272], ["Yb", "1a", 0, 0, 0], ["S", "1b", 0, 0, 0.5], ["S", "2d", "1/3", "2/3", 0.8496]], "relaxed_in": "r²SCAN+rVV10", "starting_structure": "a calculated one from the Open Quantum Materials Database"}, "values": {"filled_shells": {"Yb 5d": {"electrons_per_atom": 1.6, "centre_eV": null, "lower_mark_eV": null, "upper_mark_eV": -3.0}, "Yb 4f": {"electrons_per_atom": 13.8, "centre_eV": -0.14, "lower_mark_eV": -0.2, "upper_mark_eV": -0.1}, "S 3p": {"electrons_per_atom": 5.1, "centre_eV": -4.07, "lower_mark_eV": -5.1, "upper_mark_eV": -3.4}}, "states_at_the_fermi_level_per_eV_per_atom": null, "mean_states_per_eV_per_atom_in_ranges_from_the_fermi_level": {"−1.5 to 0 eV": 1.56, "−0.3 to 0 eV": 7.78, "0 to 0.3 eV": 0.092, "0 to 1.5 eV": 0.21}, "shares_at_the_fermi_level_percent": {"Yb 4f": 97, "Sr 4d": 1, "S 3p": 1, "Yb 5d": 1}, "states_at_the_fermi_level_per_eV_per_atom_of_its_element": null}, "ground_state": {"method": "r²SCAN+rVV10", "program": "our DFT code", "energy_above_hull_meV_per_atom": 29, "magnetic_order": "none"}, "notes_on_the_results": {"notes": ["Part of Yb 5d lies far down, among the s bands, which pull its lower mark down to −13.8 eV, and can pull its centre too, which comes out at −6.41 eV, so neither is given as a value.", "No value is given for the states at the Fermi level, since the states vary too steeply with energy there for an average to describe them.", "Within 1.5 eV of the Fermi level the density of states, per eV and atom and averaged over about 0.1 eV, is highest (11.12) at −0.15 eV. It stays above half of that from −0.23 to −0.03 eV. Unaveraged, it is under 0.002, as in a gap or a very light band, from about −2.90 to −0.25 eV.", "The remaining notes are on the crystal's structure and ground state.", "r²SCAN puts ytterbium's filled 4f states too high, which often closes a gap. In that functional the crystal's electrons nearly fill whole bands, so the real one may well be a semiconductor."]}, "run_times": {"this_property": ["Our DFT code, r²SCAN+rVV10 single point with density of states, 2 runs (6 atoms, 400 k-points, 2,268-point k-mesh for the density of states, spin-polarised): 31 to 48 s each on 16 vCPUs (Intel Xeon).", "Of these, the runs added for the analysis of the shells (methods run: r²SCAN+rVV10) used 8.3 vCPU-minutes.", "Of these, the runs added for the analysis of the Fermi level (methods run: r²SCAN+rVV10) used 13 vCPU-minutes.", "A calculation may also rest on runs that weren't added for it."]}}